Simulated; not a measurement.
{"formula": "Y4Pd3Si", "space_group": "Pmm2", "property": "surface energy and work function", "of": {"face": "(0 1 1)", "terminations": ["Pd, with Pd at 0.63 Å and Y at 0.89 Å beneath it as cut", "Y, with Y at 0.89 Å, Pd at 1.10 Å and Si at 1.75 Å beneath it as cut"]}, "method": {"name": "r²SCAN on a slab", "program": "dft", "known_error": "In our r²SCAN tests, work functions were 0.2 eV too low on average and up to 0.7 (37 faces of 16 crystals), and five elements' mean surface energies within 21% of measurement; compounds' are untested."}, "notes": ["The surface stress is rough: in our test on one face of a metal, it went from 0.8 to 1.9 N/m with the mesh and the thickness.", "The cut breaks 19.8 Y–Pd (2.96 to 3.01 Å), 13.2 Y–Y (3.65 to 3.75 Å), 4.4 Y–Si (2.98 Å), 2.2 Pd–Pd (2.80 Å) and 2.2 Pd–Si (2.69 Å) bonds per nm², for the two new faces together.", "The slab's two sides differ, so its energy and stress are their means, and any pair of numbers is in the order of the terminations.", "The slab is bare and stoichiometric. A learned potential (PET-OMat) chose its cut and starting positions, from which r²SCAN relaxed it, with its middle held. A reconstruction may have been missed, and no other thickness was tried."], "structure": {"cell": {"a": 3.937, "b": 4.28, "c": 10.692}, "sites": [["Y", "1a", 0, 0, 0], ["Y", "1b", 0, 0.5, 0.2764], ["Y", "1c", 0.5, 0, 0.4973], ["Y", "1d", 0.5, 0.5, 0.7787], ["Pd", "1a", 0, 0, 0.7223], ["Pd", "1b", 0, 0.5, 0.5534], ["Pd", "1c", 0.5, 0, 0.2128], ["Si", "1d", 0.5, 0.5, 0.0599]], "relaxed_in": "r²SCAN", "starting_structure": "a calculated one from the Alexandria database", "slab": {"atoms": 24, "thickness_A": 11.9, "surface_cell": {"a": 3.94, "b": 11.52, "gamma": 90.0}}}, "values": {"mean_surface_energy_J_per_m2": 1.52, "work_function_eV": [3.75, 3.04], "mean_tensile_surface_stress_averaged_over_directions_N_per_m": 1.0, "outer_atoms_move_out_from_slab_middle_A": [{"Pd": -0.04}, {"Y": -0.31}]}, "ground_state": {"method": "r²SCAN", "program": "dft", "energy_above_hull_meV_per_atom": 21, "magnetic_order": "none"}, "notes_on_the_results": {"notes": ["Another cut of this face gives 1.48 J/m², as the mean of its two sides."]}, "run_times": {"this_property": ["The learned potential PET-OMat, first guess at the structure, which DFT may not use (8 atoms): 8 s on 4 vCPUs (AMD EPYC).", "The learned potential PET-OMat, screening and relaxations of candidate slabs, 3 runs (at most 112 atoms): from 25 s (1 face) to 2.5 min (13 faces) on 16 vCPUs (Intel Xeon), summing to 3.8 min.", "r²SCAN relaxation in a fixed cell, 5 runs (cell with vacuum): from 12 s (8 atoms, 90 k-points, 4 steps) to 72 s (24 atoms, 40 k-points, 6 steps) on 16 vCPUs, summing to 3.9 min.", "r²SCAN single point, 2 runs (8 atoms, 182 k-points, cell with vacuum): 37 to 44 s each on 4 vCPUs (Intel Xeon).", "r²SCAN single point, 6 runs: from 12 s (8 atoms, 1,274 k-points) to 40 s (24 atoms, 84 k-points, cell with vacuum) on 16 vCPUs (AMD EPYC), summing to 2.6 min.", "Together these used 2.9 vCPU-hours.", "These runs were for 5 cuts of its faces together."]}}